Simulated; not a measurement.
{"formula": "Ba3Sr2CaTe6", "space_group": "C2/m", "property": "orbital make-up of the electronic states", "method": {"name": "r²SCAN+rVV10, with Löwdin's projections of the states", "program": "our DFT code", "known_error": "In our tests on 61 crystals, our DFT code and VASP agreed within 0.05 eV on a centre and 1 point on a share nine times in ten, but another choice of orbitals often changes a share by 10 to 60% of itself, and typically moves a centre by 0.1 eV, or by 0.3 for an early metal's d and 0.7 for a metal's p."}, "notes": ["Our DFT code projects the states on free atoms' orbitals, made orthogonal by Löwdin's method, and our own script averages over energy, so counts and shares are approximate.", "A shell's centre is the mean energy of the middle 80% of its filled states, over all its element's atoms, and its marks are the means around their 10% and 90% points. Its count includes its share of the bonds, so a formally empty shell has one too.", "Energies are from the valence-band top, and states are counted down to −17 eV. A shell may have gaps between its marks, so its centre is a mean and needn't be a level. Weight in a distant band can pull a mark far out, and the centre too.", "The shares of the highest filled and the lowest empty state are means over any states that are degenerate with them. Those within 0.3 eV can differ, since a flatter band nearby can outweigh that state.", "The rest of the states lies in shells that aren't named, such as most elements' outer s, or in no orbital, as between the atoms. Most metals' empty p shells aren't projected on, so their neighbours' counts and shares take in part of that weight.", "The empty d shells of Ba, Sr and Ca are projected on for the shares, and not for the counts.", "The d shells of Ba, Sr and Ca are wide enough to take in part of the neighbours' states, so their weight in the filled states can be too high.", "These states are calculated without spin–orbit coupling, which would split Ba 5p and Te 5p.", "The remaining notes are on the crystal's structure and ground state.", "The gap in r²SCAN+rVV10 is typically 20 to 30% too narrow, by our tests.", "With spin–orbit coupling a gap in r²SCAN+rVV10 is usually too narrow, so it needn't be nearer the real one than the gap without."], "values": {"filled_shells": {"Ba 5p": {"electrons_per_atom": 6.0, "centre_eV": -12.68, "lower_mark_eV": -12.9, "upper_mark_eV": -12.2}, "Te 5s": {"electrons_per_atom": 1.8, "centre_eV": -9.56, "lower_mark_eV": -10.0, "upper_mark_eV": -9.4}, "Te 5p": {"electrons_per_atom": 5.4, "centre_eV": -1.2, "lower_mark_eV": -2.1, "upper_mark_eV": -0.6}}, "shares_within_0.3_eV_of_the_valence_band_top_percent": {"Te 5p": 92, "Ba 5d": 3, "Sr 4d": 2, "Ca 3d": 1, "the rest": 2}, "shares_within_0.3_eV_of_the_conduction_band_bottom_percent": {"Ba 5d": 58, "Sr 4d": 26, "Ca 3d": 9, "Te 5p": 3, "the rest": 3}, "shares_of_the_highest_filled_state_percent": {"Te 5p": 98, "the rest": 2}, "shares_of_the_lowest_empty_state_percent": {"Ba 5d": 60, "Sr 4d": 27, "Ca 3d": 10, "the rest": 3}}, "structure": {"cell": {"a": 20.933, "b": 4.799, "c": 9.611, "beta": 103.37}, "sites": [["Ba", "2a", 0, 0, 0], ["Ba", "4i", 0.3326, 0, 0.6656], ["Sr", "4i", 0.3344, 0, 0.1681], ["Ca", "2c", 0, 0, 0.5], ["Te", "4i", 0.1603, 0, 0.5886], ["Te", "4i", 0.1697, 0, 0.0762], ["Te", "4i", 0.4979, 0, 0.266]], "relaxed_in": "r²SCAN+rVV10", "starting_structure": "a calculated one from the Alexandria database"}, "ground_state": {"method": "r²SCAN+rVV10", "program": "our DFT code", "energy_above_hull_meV_per_atom": 17, "magnetic_order": "none"}, "notes_on_the_results": {"notes": ["The highest energy at which Ba 5p holds most of the states is −12.48 eV, and the next band begins 2.35 eV above that."]}, "run_times": {"this_property": ["Our DFT code, r²SCAN+rVV10 single point with density of states, 2 runs (12 atoms, 108 k-points, 864-point k-mesh for the density of states): 71 to 80 s each on 16 vCPUs (AMD EPYC).", "Of these, the runs added for the analysis of the shells (methods run: r²SCAN+rVV10) used 19 vCPU-minutes.", "Of these, the runs added for the analysis of the band edges (methods run: r²SCAN+rVV10) used 21 vCPU-minutes.", "A calculation may also rest on runs that weren't added for it."]}}